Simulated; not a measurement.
{"material": "amorphous SiO₂/largely crystalline HfO₂ with an oxide layer of 50% Dy and 50% In, at 3.6×10¹⁴ cations/cm²", "family": "thinner and thicker dipole layers between amorphous silica and largely crystalline hafnia", "design": {"dopant": "Dy", "codopant": "In", "share": 50, "cations": 4}, "added_cations_1e14_per_cm2": {"Dy": 1.81, "In": 1.81}, "method": "Learned potentials made this structure. NEP89 quenched the two films, and PET-MAD relaxed them, and then, with every mass set to 25 u, melted the middle of the stack at 5000 K, held it at 3200 K for 4.5 ps, cooled it to 1400 K in 9 ps and then to 100 K, and relaxed it. r²SCAN in our DFT code at 500 eV (PAW, Γ point, dipole correction) then relaxed it for up to 12 steps, towards 0.12 eV/Å. Atoms tagged 0 stayed where the potentials put them, and those tagged 2 moved as one body. The undoped stacks' and crystalline oxides' values were calculated beforehand in our DFT code, with the same PAW files. A threshold shift is the vacuum step of a blank, which is the same stack with a layer of HfO₂, less this stack's. The learned potential is poor for open 4f shells, so it melted Y in place of Dy, and only the DFT relaxation tells the two apart. There Dy is trivalent, with its 4f electrons held in the core, so their levels are left out of the gap. The blank's layer has as many cations as this one. What HSE06 adds to the blank is taken from a blank with eight. No cell was tested for whether bonds still join the silica to the hafnia.", "check_against_measurements": "At this dose the method failed its check. With La, Al and Y, mean shifts from the blank were 0.165 V off, where predicting no shift gives 0.166, though the three came out in the measured order. From the stack with no layer, which wasn't the check's zero, they were 0.05 V off. The measured values were interpolated or scaled from other doses, and the other elements and quantities are unchecked at this one. Measured with Dy alone, in other stacks: about −0.25 V from a 1 nm cap, of which an unknown share reached the interface (Van Elshocht et al., Journal of Vacuum Science and Technology B 27, 209, 2009). No measured shift was compared for In.", "limits": "There is no silicon channel, gate metal or fixed charge, and the layer was put at the interface by hand. The potentials have no explicit long-range electrostatics. PET-MAD's energies favour large dipoles more than r²SCAN's do, so it probably exaggerates differences between layers. The slab's free faces can set its gap. The melt's height is fixed by an assumed volume for each oxide, which the added thickness mostly repeats.", "note": "This is one small glass. Its step scatters from glass to glass by 0.6 to 1.2 V, depending on the layer, so only the mean of many is a prediction. A state's shares are as our DFT code divides it among the atoms, and another division would give other shares.", "caution": "Some of these results are doubtful; see the notes after them.", "zero_of_the_shifts": "The blank only adds HfO₂ to HfO₂, which should shift nothing, yet its vacuum step lies 0.21 ± 0.05 V from that of the stack with no layer, for an unknown cause. So the zero of these shifts is unsure by about that much, and those from the blank were mostly more negative than the measured ones. This layer's mean shift is negative from the blank and positive from the stack with no layer, so the calculation doesn't show which way it moves a threshold.", "threshold_shift_of_all_cells_V": {"mean": -0.118, "standard_error": 0.064, "cells": 128, "mean_from_the_stack_with_no_layer": 0.095}, "r2SCAN": {"vacuum_step_hafnia_less_silica_eV": -0.094, "slab_gap_eV": 3.773, "highest_filled_state_shares": {"O": 0.95, "Si": 0.0, "Hf": 0.05, "Dy": 0.0, "In": 0.0}, "lowest_empty_state_shares": {"O": 0.57, "Si": 0.07, "Hf": 0.08, "Dy": 0.01, "In": 0.27}, "threshold_shift_V": -0.713, "largest_force_left_eV_per_angstrom": 0.305, "dopants": {"Dy": {"effective_coordination_number": 5.75, "oxygen_bond_angstrom": 2.276, "share_of_its_oxygens_on_Si": 0.82, "share_of_its_oxygens_on_Hf": 0.36}, "In": {"effective_coordination_number": 4.74, "oxygen_bond_angstrom": 2.119, "share_of_its_oxygens_on_Si": 0.2, "share_of_its_oxygens_on_Hf": 0.8}}, "Si_O_Si_bridges": 43, "oxygens_on_one_Si": 10, "O_O_bonds": 0}, "HSE06_on_that_structure": {"vacuum_step_hafnia_less_silica_eV": -0.163, "slab_gap_eV": 4.863}, "structure_from_the_learned_potentials": {"cell_angstrom": [10.5, 10.5, 28.0], "elements": "O Si Si O O Si Si O O Si O O Si O O O O O Si O O O O O O O O O Si O O Si O O O Si Si O O O Si O O O Si O O Si O O Si Si Si O Si O O O O Si O O Si Si Si O Si Si O O O O Hf Hf O Hf Hf O O O Hf Hf O O O O O O O O O O Hf O O O Hf Hf Hf O O O O O O Hf O Hf O O O O O O O O O Hf Hf Hf O O O Hf O O O Hf O O Hf Hf Hf O O Hf O O Hf O O Hf O Hf Dy O O Dy O In O In O O", "tags": "1000101111101001001100001010101011101111000010000101110001101010001001101211121122121222121222211212211122211212112222212111111212112122221111221111111111", "positions_angstrom": [[0.192, 10.355, 10.314], [2.773, 7.508, 6.192], [5.548, 6.995, 6.996], [3.584, 1.217, 7.937], [2.921, 1.564, 10.411], [3.217, 6.475, 8.702], [0.111, 4.765, 10.566], [3.271, 1.689, 14.431], [4.567, 9.95, 9.464], [5.881, 9.736, 10.384], [8.307, 2.281, 9.633], [2.497, 7.604, 7.792], [1.912, 1.88, 13.623], [8.548, 8.969, 6.034], [0.393, 4.509, 6.771], [9.858, 10.174, 12.723], [6.854, 7.806, 7.508], [10.115, 5.268, 9.134], [4.081, 1.022, 9.419], [6.332, 8.289, 11.002], [9.142, 8.653, 8.604], [6.147, 5.694, 6.234], [2.276, 0.732, 5.805], [8.913, 0.657, 7.571], [1.269, 3.672, 10.279], [10.33, 0.14, 5.427], [6.628, 0.736, 13.978], [8.212, 4.478, 7.478], [0.723, 10.033, 11.91], [4.796, 1.503, 5.655], [9.302, 4.116, 11.281], [2.027, 4.667, 6.724], [2.91, 6.816, 10.262], [8.8, 9.726, 16.048], [5.358, 1.968, 9.77], [0.05, 9.358, 9.025], [5.372, 3.587, 9.687], [1.82, 0.534, 12.593], [5.604, 0.11, 11.696], [1.526, 8.591, 11.872], [6.69, 4.342, 6.935], [7.545, 0.778, 5.311], [4.416, 7.71, 6.04], [2.776, 3.269, 6.315], [7.186, 2.267, 13.952], [5.593, 3.934, 8.077], [2.401, 5.958, 5.756], [9.656, 5.201, 7.586], [9.346, 6.672, 6.975], [7.763, 2.285, 12.294], [8.824, 0.057, 6.039], [2.628, 3.096, 10.937], [1.463, 7.36, 10.819], [0.708, 7.97, 9.56], [1.202, 10.078, 6.132], [2.55, 5.073, 8.212], [4.798, 6.534, 8.356], [0.669, 6.048, 11.395], [3.949, 3.983, 10.413], [6.364, 1.635, 6.068], [6.668, 4.064, 10.549], [6.475, 1.238, 7.65], [8.001, 3.227, 10.962], [3.366, 1.736, 6.422], [7.773, 1.135, 8.633], [0.888, 9.844, 7.722], [6.336, 7.669, 12.574], [8.456, 7.984, 7.3], [6.737, 3.186, 5.823], [2.299, 3.084, 12.519], [7.285, 10.415, 9.738], [1.851, 8.677, 5.539], [4.588, 3.242, 18.603], [4.703, 2.19, 22.263], [6.151, 2.122, 18.455], [7.897, 3.007, 18.544], [9.769, 6.058, 17.271], [2.952, 1.041, 22.688], [0.199, 2.329, 17.566], [9.114, 6.194, 15.431], [2.95, 10.107, 21.16], [6.456, 10.106, 21.158], [5.249, 8.475, 13.492], [4.703, 3.442, 20.682], [8.075, 7.325, 17.854], [6.455, 8.733, 22.628], [9.953, 8.732, 22.64], [8.214, 8.694, 20.677], [5.298, 9.33, 16.608], [2.951, 6.294, 22.689], [6.506, 9.77, 18.986], [4.703, 0.718, 20.873], [9.95, 4.852, 21.164], [8.202, 5.97, 20.869], [6.454, 1.041, 22.686], [8.062, 4.494, 17.206], [8.351, 9.616, 18.092], [4.702, 7.44, 22.26], [9.81, 1.31, 15.982], [1.195, 8.694, 20.677], [8.205, 3.444, 20.68], [0.137, 7.786, 17.05], [3.014, 4.804, 19.012], [9.971, 4.695, 19.011], [1.202, 0.721, 20.871], [2.95, 4.853, 21.167], [4.702, 5.968, 20.874], [1.459, 8.776, 15.827], [6.377, 4.608, 19.098], [6.454, 3.482, 22.635], [2.972, 7.875, 16.936], [8.205, 0.721, 20.868], [0.297, 8.241, 14.347], [6.249, 6.658, 15.624], [1.202, 3.443, 20.684], [2.949, 8.733, 22.628], [6.453, 6.292, 22.687], [8.205, 2.188, 22.262], [6.453, 4.854, 21.164], [6.615, 5.951, 17.504], [4.704, 8.693, 20.677], [3.105, 9.22, 14.692], [4.914, 6.939, 18.162], [4.705, 8.952, 18.465], [4.779, 4.498, 17.003], [6.01, 3.311, 14.062], [8.428, 1.211, 17.65], [8.204, 7.44, 22.26], [0.956, 0.048, 16.462], [9.948, 3.48, 22.638], [1.224, 3.732, 18.532], [3.244, 5.869, 17.194], [1.199, 7.441, 22.261], [3.06, 9.972, 18.999], [9.95, 6.288, 22.689], [9.953, 10.102, 21.162], [9.953, 1.037, 22.689], [1.2, 5.969, 20.873], [4.559, 8.006, 15.377], [2.769, 2.275, 18.454], [10.026, 10.086, 19.028], [8.98, 8.037, 14.861], [2.953, 3.483, 22.639], [1.202, 2.187, 22.266], [7.843, 10.428, 12.302], [8.434, 2.33, 14.94], [3.691, 6.082, 15.179], [4.424, 0.168, 13.576], [7.784, 8.249, 13.172], [5.416, 5.159, 14.372], [0.579, 1.995, 14.501], [1.38, 0.555, 18.445], [1.284, 5.173, 17.083], [6.093, 6.11, 12.661]]}, "structure_after_r2SCAN": {"cell_angstrom": [10.5, 10.5, 28.0], "elements": "O Si Si O O Si Si O O Si O O Si O O O O O Si O O O O O O O O O Si O O Si O O O Si Si O O O Si O O O Si O O Si O O Si Si Si O Si O O O O Si O O Si Si Si O Si Si O O O O Hf Hf O Hf Hf O O O Hf Hf O O O O O O O O O O Hf O O O Hf Hf Hf O O O O O O Hf O Hf O O O O O O O O O Hf Hf Hf O O O Hf O O O Hf O O Hf Hf Hf O O Hf O O Hf O O Hf O Hf Dy O O Dy O In O In O O", "tags": "1000101111101001001100001010101011101111000010000101110001101010001001101211121122121222121222211212211122211212112222212111111212112122221111221111111111", "positions_angstrom": [[-0.012, 10.286, 10.418], [2.773, 7.508, 6.192], [5.548, 6.995, 6.996], [3.584, 1.217, 7.937], [2.894, 1.733, 10.3], [3.217, 6.475, 8.702], [0.143, 4.877, 10.596], [3.709, 1.487, 14.19], [4.542, 10.028, 9.627], [5.906, 9.784, 10.464], [8.426, 2.31, 9.512], [2.497, 7.604, 7.792], [2.327, 1.867, 13.512], [8.548, 8.969, 6.034], [0.393, 4.509, 6.771], [10.116, 10.018, 12.991], [6.854, 7.806, 7.508], [10.115, 5.268, 9.134], [4.075, 1.083, 9.434], [6.409, 8.272, 10.807], [9.142, 8.653, 8.604], [6.147, 5.694, 6.234], [2.276, 0.732, 5.805], [8.913, 0.657, 7.571], [1.359, 3.844, 10.42], [10.33, 0.14, 5.427], [7.424, 0.489, 13.868], [8.212, 4.478, 7.478], [0.849, 10.072, 11.938], [4.796, 1.503, 5.655], [9.348, 4.193, 11.279], [2.027, 4.667, 6.724], [2.926, 6.793, 10.258], [9.35, 9.373, 15.721], [5.382, 1.978, 9.789], [0.05, 9.358, 9.025], [5.45, 3.594, 9.688], [1.851, 0.713, 12.4], [5.877, 0.078, 11.839], [1.736, 8.725, 11.725], [6.69, 4.342, 6.935], [7.545, 0.778, 5.311], [4.416, 7.71, 6.04], [2.776, 3.269, 6.315], [7.769, 2.073, 13.787], [5.593, 3.934, 8.077], [2.401, 5.958, 5.756], [9.656, 5.201, 7.586], [9.346, 6.672, 6.975], [8.142, 2.112, 12.099], [8.824, 0.057, 6.039], [2.757, 3.23, 10.937], [1.526, 7.426, 10.804], [0.754, 8.002, 9.534], [1.202, 10.078, 6.132], [2.55, 5.073, 8.212], [4.798, 6.534, 8.356], [0.63, 6.2, 11.403], [4.063, 4.093, 10.374], [6.364, 1.635, 6.068], [6.778, 3.982, 10.531], [6.475, 1.238, 7.65], [8.155, 3.198, 10.873], [3.366, 1.736, 6.422], [7.773, 1.135, 8.633], [0.888, 9.844, 7.722], [6.742, 7.522, 12.277], [8.456, 7.984, 7.3], [6.737, 3.186, 5.823], [2.687, 3.16, 12.528], [7.293, 10.455, 9.71], [1.851, 8.677, 5.539], [5.204, 3.056, 18.182], [5.339, 2.016, 21.838], [6.765, 1.952, 17.995], [8.537, 2.774, 18.123], [10.381, 5.874, 16.855], [3.588, 0.868, 22.262], [0.678, 2.103, 17.349], [9.634, 6.143, 15.046], [3.586, 9.934, 20.735], [7.091, 9.932, 20.733], [5.953, 8.374, 13.414], [5.338, 3.269, 20.256], [8.665, 7.069, 17.527], [7.091, 8.559, 22.203], [10.589, 8.558, 22.214], [8.849, 8.521, 20.252], [5.689, 9.381, 16.151], [3.586, 6.12, 22.264], [7.13, 9.555, 18.556], [5.339, 0.545, 20.448], [10.586, 4.678, 20.739], [8.838, 5.797, 20.444], [7.089, 0.867, 22.261], [8.705, 4.264, 16.795], [8.999, 9.262, 17.77], [5.338, 7.267, 21.835], [10.3, 1.079, 15.685], [1.83, 8.521, 20.252], [8.841, 3.271, 20.255], [0.801, 7.567, 16.859], [3.627, 4.63, 18.596], [10.602, 4.567, 18.602], [1.837, 0.548, 20.446], [3.585, 4.68, 20.742], [5.337, 5.794, 20.449], [2.02, 8.549, 15.528], [6.984, 4.43, 18.67], [7.09, 3.309, 22.21], [3.501, 7.63, 16.628], [8.84, 0.548, 20.443], [0.926, 7.94, 14.041], [6.846, 6.394, 15.176], [1.837, 3.27, 20.259], [3.584, 8.56, 22.203], [7.088, 6.119, 22.262], [8.84, 2.015, 21.837], [7.088, 4.681, 20.738], [7.248, 5.7, 17.053], [5.339, 8.519, 20.252], [3.672, 8.931, 14.39], [5.586, 6.878, 17.518], [5.321, 8.831, 18.056], [5.379, 4.323, 16.593], [6.473, 2.987, 13.93], [8.984, 0.93, 17.275], [8.84, 7.267, 21.834], [1.493, -0.144, 16.056], [10.584, 3.307, 22.213], [1.809, 3.534, 18.128], [3.771, 5.645, 16.79], [1.835, 7.268, 21.836], [3.684, 9.834, 18.58], [10.585, 6.115, 22.264], [10.588, 9.929, 20.737], [10.588, 0.864, 22.264], [1.836, 5.795, 20.448], [5.136, 7.723, 15.145], [3.373, 2.113, 17.985], [10.663, 9.883, 18.627], [9.534, 7.923, 14.303], [3.588, 3.31, 22.214], [1.837, 2.014, 21.841], [8.228, 10.25, 11.959], [9.018, 2.309, 14.718], [4.218, 5.866, 14.798], [5.193, 0.044, 14.005], [8.317, 7.996, 12.566], [5.906, 4.889, 14.02], [1.113, 2.104, 14.511], [1.982, 0.381, 18.037], [1.863, 4.917, 16.631], [6.398, 5.979, 12.314]]}, "notes_on_the_results": {"known_limit": "Where our DFT code holds a lanthanide's 4f shell in the core, it uses pslibrary's PAW files with an added f projector. That projector was set by agreement with VASP, so a repeat in VASP isn't wholly independent. "}, "run_times": ["melt and quench of 2 cells with the learned potential PET-MAD, 64 runs (154 atoms): 1,740 to 5,097 s each on 4 vCPUs (AMD EPYC, Intel Xeon).", "r²SCAN relaxation in our DFT code, 128 runs (154 atoms): 79 to 1,364 s each on 16 vCPUs (AMD EPYC, Intel Xeon).", "HSE06 single point in our DFT code, 4 runs (154 atoms): 399 to 471 s each on 16 vCPUs (AMD EPYC)."]}